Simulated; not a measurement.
{"subject": "A step of wet etching: the Si–O bond of Si(OH)₂F–OSi(OH)₃, attacked in water by HF, with 2 further water molecules", "context": "The cluster is a free molecule that stands for one site of SiO₂, with no lattice to hold it. The etchant is met in dilute HF. Clusters and etchants are crossed systematically, so this needn't be a workable etch, and one step's rate isn't a film's etch rate.", "cluster_smiles": "O[Si](O)(O)[O:2][Si:1](O)(O)F", "etchant_smiles": "[FH:3]", "numbered_atoms": "1 is the centre, 2 leaves it, and 3 or an atom like it attacks. Protons on N, O, S and halogens are free to move, so the names are of the starting forms.", "total_charge": 0, "method": {"search": "A learned potential (OrbMol-v2), with a correction for the solvent that we fitted to DFT, searched at random for the complexes, intermediates and saddles, with protons passing directly or by way of the other molecules. It kept only paths on which the named etchant breaks the named bond, though a water may bind the centre too, and which leave the cluster's other bonds whole. So an attack by another of the molecules, on another bond or on a capping group may be faster. Most of that search ran on a quicker network that we taught to copy the potential, which then refined the lowest. All structures are closed shells, so no path by way of radicals, or of the solid's own electrons and holes, was searched.", "structures_and_vibrations": "B3LYP-D4 in PySCF, in a C-PCM continuum of water with SMD's radii (but at least 2 Å for metals), then converged the lowest candidates, followed each saddle downhill to both its ends by relaxations in short steps, and gave the vibrations, by differences of its forces. Its basis is def2-SVP on H to F, and def2-TZVP on heavier atoms without the main groups' f functions, with diffuse functions on N, chalcogens and halogens. Every structure, vibration and energy here is from DFT or beyond. ", "energies": "Final energies are single points by PySCF, in the def2-TZVPD basis with density fitting, in SMD's continuum of water at 25 °C, with SMD18's radii for Br and I and at least 2 Å for each metal. Elements past Kr have def2's scalar-relativistic core potentials, and there is no other relativity, no spin–orbit coupling and no counterpoise correction. The second continuum is C-PCM, with 1.2 times the van der Waals radii (1.32 Å for H, and at least 2.4 Å for metals) and no surface tensions. The values in a vacuum are on the same structures. There most ions with two or more negative charges don't bind their last electrons, which only the basis holds in. CCSD(T) is a composite estimate of its basis limit in a vacuum, with ωB97M-V's solvation energy added: Hartree–Fock in quadruple zeta, MP2's correlation extrapolated from triple and quadruple zeta (both by PySCF), and Psi4's DLPNO-CCSD(T) less its local MP2 in triple zeta, with its normal cut-offs, but for a tight one on pairs and looser ones on triples. The bases are jun-cc-pV(n+d)Z for H, B to F and Al to Cl, cc-pwCVnZ for the d block, and aug-cc-pwCVnZ less its highest diffuse shell for the heavier p block, with core potentials from Cu on. The d block's outer cores and the heavier p block's d shells are correlated, and other cores are frozen. On 14 small reactions of ours, the local approximation was 0.014 eV (0.6% of their mean size) from canonical CCSD(T) on average, and at most 0.04 eV (3%), and bound every complex a little too weakly.", "charges_and_bond_orders": "Charges, Wiberg's bond orders (both in intrinsic atomic orbitals) and frontier levels are ωB97M-V's in SMD. Atoms are numbered by their lines in that point's own structure, and angles are in degrees.", "free_energies": "A free energy adds to each method's energy the zero-point and thermal terms of a rigid rotor and harmonic oscillator, with Grimme's free-rotor entropy for soft modes, at 1 mol/L. Each state is the lowest arrangement that was found for it, with no symmetry number or entropy of conformers, so values are for one bond. Changes of conformer and of hydrogen bonds, the moves of protons away from an intermediate's centre or within the reactants' and products' complexes, and a metal's uptake of water are all taken to be fast.", "barriers_and_rates": "The barrier is the largest rise in free energy along the path, from the separate reactants, their complex, or any intermediate that is reached before that rise's top. B3LYP-D4, with estimated thermal terms, judges which minima off the path are so reached. But where such a minimum seemed deep enough to raise the barrier, and its way in lay within about 30 kJ/mol of that top, ωB97M-V at 25 °C settles it for all methods. Every method's barrier is along the path that is lowest by ωB97M-V, which needn't be its own lowest. Rates are Eyring's, with no tunnelling or recrossing. The continuum is that of pure water at 25 °C at every temperature, which is a rough stand-in for a hot or concentrated bath, and its own entropy is counted in the energy. Bringing molecules together costs a gas's entropy here, so a barrier from the separate reactants probably grows too fast with temperature, by roughly 15 kJ/mol in 100 K, and these rates give no reliable activation energy."}, "known_errors": "These calculations missed their check against measurements, in every method. On 31 measured rates of molecules in water, ωB97M-V's barriers are 13 kJ/mol (17%) off on average, which is over a hundredfold in rate. It orders 49 of 53 clearly different pairs of molecules' rates rightly, but its differences are about as far off as the measured ones are large. Against 19 etch rates of Si, Ge and their compounds, each taken as one site's barrier, it's 27 kJ/mol (30%) off, and orders only 16 of 21 clear pairs rightly, so it doesn't predict selectivities. Its 22 activation energies are 30 kJ/mol (51%) too low on average. No molecule tested an oxidation, fluoride's attack on Si, or any bond of Si or Ge but Si–O, and nothing tested HfO₂, ZrO₂, a low-k film or any III–V compound but AlN. For Si–O bonds, ωB97M-V's barriers are 13 kJ/mol (19%) too high on average for four methylsiloxanes with H₃O⁺ and OH⁻, but 30 (30%) too low against six etch rates of silica. In our own tests, three new searches in place of the one, with an earlier and less thorough way of following them up, moved 102 barriers by 4 kJ/mol (6%) on average, 13 of them by over 10, and by at most 26. Converging and vibrating the structures again in a triple-zeta basis on every atom moved 21 smaller cases' barriers by 1.2 kJ/mol (1.4%) on average, and by at most 4. The forces leave out the grid's response. Adding it, on a finer grid, moved 34 structures' free energies by 0.3 kJ/mol on average (0.4% of a typical barrier), and by at most 3.", "separate_reactants": {"about": "The zero of every level is the cluster alone at 1 mol/L, and the etchant together with its waters at 1 mol/L, each in the continuum.", "cluster": {"centre": "Si6", "centre's_charge": 2.04, "centre's_neighbours": [{"atoms": "Si6–O5", "group": "O(Si), which leaves", "length_ang": 1.609, "bond_order": 0.73, "charge": -1.03, "hydrogen_bonds_accepted": 0}, {"atoms": "Si6–O7", "group": "OH", "length_ang": 1.621, "bond_order": 0.78, "charge": -0.91, "hydrogen_bonds_accepted": 0, "angle_from_the_leaving_atom": 114}, {"atoms": "Si6–O8", "group": "OH", "length_ang": 1.618, "bond_order": 0.78, "charge": -0.91, "hydrogen_bonds_accepted": 0, "angle_from_the_leaving_atom": 109}, {"atoms": "Si6–F9", "group": "F", "length_ang": 1.608, "bond_order": 0.63, "charge": -0.58, "hydrogen_bonds_accepted": 0, "angle_from_the_leaving_atom": 106}], "highest_filled_eV": -11.588, "lowest_empty_eV": 0.46, "imaginary_modes_counted_as_real_per_cm": ["20i"]}, "etchant_with_its_waters": {"molecules": "HF + 2 H₂O", "highest_filled_eV": -11.916}}, "mechanism": "associative: the centre takes a new group, and the bond breaks afterwards", "lowest_path_found": [{"point": "the reactants' complex", "molecules": "Si₂H₅O₆F + F⁻ + H₃O⁺ + H₂O", "free_energy_at_25_C_kJ_per_mol": {"ωB97M-V": 16.7, "PBE0-D3(BJ)": 8.0, "r²SCAN-D4": 2.0, "LC-ωPBE-D3(BJ)": 17.9, "CCSD(T)": 25.1, "ωB97M-V in C-PCM": 24.2}, "energy_without_thermal_terms_by_ωB97M-V_kJ_per_mol": -52.5, "centre": "Si6", "centre's_charge": 2.01, "centre's_neighbours": [{"atoms": "Si6–O5", "group": "O(Si), which leaves", "length_ang": 1.619, "bond_order": 0.71, "charge": -1.02, "hydrogen_bonds_accepted": 0}, {"atoms": "Si6–O7", "group": "OH", "length_ang": 1.62, "bond_order": 0.78, "charge": -0.94, "hydrogen_bonds_accepted": 0, "angle_from_the_leaving_atom": 112}, {"atoms": "Si6–O8", "group": "OH", "length_ang": 1.62, "bond_order": 0.78, "charge": -0.93, "hydrogen_bonds_accepted": 0, "angle_from_the_leaving_atom": 111}, {"atoms": "Si6–F9", "group": "F", "length_ang": 1.603, "bond_order": 0.63, "charge": -0.59, "hydrogen_bonds_accepted": 0, "angle_from_the_leaving_atom": 108}]}, {"point": "saddle 1", "what": "Between the two ends of its descents, Si6–F10 forms and H22 moves from F10 to O12.", "unstable_mode_per_cm": "207i", "that_mode_mostly_changes": ["Si6–F10", "F10–H22"], "free_energy_at_25_C_kJ_per_mol": {"ωB97M-V": 42.1, "PBE0-D3(BJ)": 42.0, "r²SCAN-D4": 32.3, "LC-ωPBE-D3(BJ)": 46.3, "CCSD(T)": 53.3, "ωB97M-V in C-PCM": 49.5}, "energy_without_thermal_terms_by_ωB97M-V_kJ_per_mol": -26.8, "centre": "Si6", "centre's_charge": 1.97, "centre's_neighbours": [{"atoms": "Si6–O5", "group": "O(Si), which leaves", "length_ang": 1.631, "bond_order": 0.69, "charge": -1.02, "hydrogen_bonds_accepted": 0}, {"atoms": "Si6–O7", "group": "OH", "length_ang": 1.652, "bond_order": 0.72, "charge": -0.88, "hydrogen_bonds_accepted": 1, "angle_from_the_leaving_atom": 116}, {"atoms": "Si6–O8", "group": "OH", "length_ang": 1.636, "bond_order": 0.77, "charge": -0.91, "hydrogen_bonds_accepted": 0, "angle_from_the_leaving_atom": 117}, {"atoms": "Si6–F9", "group": "F", "length_ang": 1.642, "bond_order": 0.56, "charge": -0.62, "hydrogen_bonds_accepted": 0, "angle_from_the_leaving_atom": 100}, {"atoms": "Si6–F10", "group": "F", "length_ang": 2.158, "bond_order": 0.22, "charge": -0.6, "hydrogen_bonds_accepted": 1, "angle_from_the_leaving_atom": 85}], "other_changing_bonds": [{"atoms": "F10–H22", "length_ang": 1.245, "bond_order": 0.32}, {"atoms": "O12–H22", "length_ang": 1.12, "bond_order": 0.51}]}, {"point": "intermediate 1", "what": "an adduct", "molecules": "Si₂H₅O₆F₂⁻ + H₃O⁺ + H₂O", "free_energy_at_25_C_kJ_per_mol": {"ωB97M-V": 28.8, "PBE0-D3(BJ)": 30.0, "r²SCAN-D4": 19.2, "LC-ωPBE-D3(BJ)": 33.6, "CCSD(T)": 38.3, "ωB97M-V in C-PCM": 41.4}, "energy_without_thermal_terms_by_ωB97M-V_kJ_per_mol": -51.9, "centre": "Si6", "centre's_charge": 1.96, "centre's_neighbours": [{"atoms": "Si6–O5", "group": "O(Si), which leaves", "length_ang": 1.669, "bond_order": 0.65, "charge": -1.02, "hydrogen_bonds_accepted": 0}, {"atoms": "Si6–O7", "group": "OH", "length_ang": 1.697, "bond_order": 0.64, "charge": -0.86, "hydrogen_bonds_accepted": 1, "angle_from_the_leaving_atom": 115}, {"atoms": "Si6–O8", "group": "OH", "length_ang": 1.663, "bond_order": 0.73, "charge": -0.91, "hydrogen_bonds_accepted": 0, "angle_from_the_leaving_atom": 121}, {"atoms": "Si6–F9", "group": "F", "length_ang": 1.691, "bond_order": 0.51, "charge": -0.65, "hydrogen_bonds_accepted": 0, "angle_from_the_leaving_atom": 92}, {"atoms": "Si6–F10", "group": "F", "length_ang": 1.763, "bond_order": 0.44, "charge": -0.63, "hydrogen_bonds_accepted": 1, "angle_from_the_leaving_atom": 90}]}, {"point": "saddle 2", "what": "Between the two ends of its descents, H21 moves from O11 to O5.", "unstable_mode_per_cm": "536i", "that_mode_mostly_changes": ["O5–H21", "O11–H21"], "free_energy_at_25_C_kJ_per_mol": {"ωB97M-V": 38.6, "PBE0-D3(BJ)": 39.2, "r²SCAN-D4": 28.7, "LC-ωPBE-D3(BJ)": 42.9, "CCSD(T)": 47.4, "ωB97M-V in C-PCM": 46.3}, "energy_without_thermal_terms_by_ωB97M-V_kJ_per_mol": -30.3, "centre": "Si6", "centre's_charge": 1.97, "centre's_neighbours": [{"atoms": "Si6–O5", "group": "O(Si), which leaves", "length_ang": 1.838, "bond_order": 0.44, "charge": -0.93, "hydrogen_bonds_accepted": 1}, {"atoms": "Si6–O7", "group": "OH", "length_ang": 1.669, "bond_order": 0.7, "charge": -0.9, "hydrogen_bonds_accepted": 1, "angle_from_the_leaving_atom": 88}, {"atoms": "Si6–O8", "group": "OH", "length_ang": 1.667, "bond_order": 0.7, "charge": -0.9, "hydrogen_bonds_accepted": 1, "angle_from_the_leaving_atom": 88}, {"atoms": "Si6–F9", "group": "F", "length_ang": 1.633, "bond_order": 0.59, "charge": -0.6, "hydrogen_bonds_accepted": 0, "angle_from_the_leaving_atom": 87}, {"atoms": "Si6–F10", "group": "F", "length_ang": 1.695, "bond_order": 0.53, "charge": -0.64, "hydrogen_bonds_accepted": 0, "angle_from_the_leaving_atom": 178}], "other_changing_bonds": [{"atoms": "O5–H21", "length_ang": 1.221, "bond_order": 0.4}, {"atoms": "O11–H21", "length_ang": 1.199, "bond_order": 0.43}], "other_imaginary_modes_counted_as_real_per_cm": ["20i"]}, {"point": "intermediate 2", "what": "an adduct", "molecules": "Si₂H₆O₆F₂ + 2 H₂O", "free_energy_at_25_C_kJ_per_mol": {"ωB97M-V": 31.4, "PBE0-D3(BJ)": 36.3, "r²SCAN-D4": 27.5, "LC-ωPBE-D3(BJ)": 37.4, "CCSD(T)": 37.5, "ωB97M-V in C-PCM": 35.9}, "energy_without_thermal_terms_by_ωB97M-V_kJ_per_mol": -38.1, "centre": "Si6", "centre's_charge": 1.99, "centre's_neighbours": [{"atoms": "Si6–O5", "group": "OH(Si), which leaves", "length_ang": 1.896, "bond_order": 0.38, "charge": -0.86, "hydrogen_bonds_accepted": 0}, {"atoms": "Si6–O7", "group": "OH", "length_ang": 1.651, "bond_order": 0.73, "charge": -0.92, "hydrogen_bonds_accepted": 0, "angle_from_the_leaving_atom": 87}, {"atoms": "Si6–O8", "group": "OH", "length_ang": 1.658, "bond_order": 0.7, "charge": -0.9, "hydrogen_bonds_accepted": 0, "angle_from_the_leaving_atom": 84}, {"atoms": "Si6–F9", "group": "F", "length_ang": 1.629, "bond_order": 0.6, "charge": -0.6, "hydrogen_bonds_accepted": 0, "angle_from_the_leaving_atom": 87}, {"atoms": "Si6–F10", "group": "F", "length_ang": 1.681, "bond_order": 0.54, "charge": -0.63, "hydrogen_bonds_accepted": 0, "angle_from_the_leaving_atom": 178}], "imaginary_modes_counted_as_real_per_cm": ["15i"]}, {"point": "saddle 3", "what": "Between the two ends of its descents, Si6–O5 breaks.", "unstable_mode_per_cm": "83i", "that_mode_mostly_changes": ["O5–Si6"], "free_energy_at_25_C_kJ_per_mol": {"ωB97M-V": 36.5, "PBE0-D3(BJ)": 41.3, "r²SCAN-D4": 32.9, "LC-ωPBE-D3(BJ)": 44.9, "CCSD(T)": 42.1, "ωB97M-V in C-PCM": 40.3}, "energy_without_thermal_terms_by_ωB97M-V_kJ_per_mol": -33.5, "centre": "Si6", "centre's_charge": 2.0, "centre's_neighbours": [{"atoms": "Si6–O5", "group": "OH(Si), which leaves", "length_ang": 2.15, "bond_order": 0.26, "charge": -0.87, "hydrogen_bonds_accepted": 0}, {"atoms": "Si6–O7", "group": "OH", "length_ang": 1.62, "bond_order": 0.8, "charge": -0.92, "hydrogen_bonds_accepted": 0, "angle_from_the_leaving_atom": 87}, {"atoms": "Si6–O8", "group": "OH", "length_ang": 1.649, "bond_order": 0.71, "charge": -0.88, "hydrogen_bonds_accepted": 1, "angle_from_the_leaving_atom": 82}, {"atoms": "Si6–F9", "group": "F", "length_ang": 1.648, "bond_order": 0.57, "charge": -0.62, "hydrogen_bonds_accepted": 0, "angle_from_the_leaving_atom": 176}, {"atoms": "Si6–F10", "group": "F", "length_ang": 1.615, "bond_order": 0.61, "charge": -0.59, "hydrogen_bonds_accepted": 0, "angle_from_the_leaving_atom": 81}]}, {"point": "the products' complex", "molecules": "SiH₄O₄ + SiH₂O₂F₂ + 2 H₂O", "free_energy_at_25_C_kJ_per_mol": {"ωB97M-V": 12.9, "PBE0-D3(BJ)": 8.6, "r²SCAN-D4": 5.0, "LC-ωPBE-D3(BJ)": 18.9, "CCSD(T)": 13.1, "ωB97M-V in C-PCM": 16.8}, "energy_without_thermal_terms_by_ωB97M-V_kJ_per_mol": -53.4, "centre": "Si6", "centre's_charge": 2.07, "centre's_neighbours": [{"atoms": "Si6–O5", "group": "OH(Si), which leaves", "length_ang": 4.956, "bond_order": 0, "charge": -0.94, "hydrogen_bonds_accepted": 0}, {"atoms": "Si6–O7", "group": "OH", "length_ang": 1.604, "bond_order": 0.82, "charge": -0.93, "hydrogen_bonds_accepted": 0}, {"atoms": "Si6–O8", "group": "OH", "length_ang": 1.61, "bond_order": 0.79, "charge": -0.91, "hydrogen_bonds_accepted": 1}, {"atoms": "Si6–F9", "group": "F", "length_ang": 1.6, "bond_order": 0.63, "charge": -0.58, "hydrogen_bonds_accepted": 0}, {"atoms": "Si6–F10", "group": "F", "length_ang": 1.599, "bond_order": 0.64, "charge": -0.58, "hydrogen_bonds_accepted": 0}]}], "barrier": {"at_25_C_kJ_per_mol": {"ωB97M-V": 42.1, "PBE0-D3(BJ)": 42.0, "r²SCAN-D4": 32.9, "LC-ωPBE-D3(BJ)": 46.3, "CCSD(T)": 53.3, "ωB97M-V in C-PCM": 49.5}, "range_over_the_methods_kJ_per_mol": 20.4, "that_range_as_percent_of_ωB97M-V's_barrier": 48, "by_ωB97M-V_it_runs": "from the separate reactants to saddle 1", "its_parts_by_ωB97M-V_kJ_per_mol": {"energy_in_a_vacuum": -48.4, "the_continuum": 21.6, "zero_point_energy": 12.2, "thermal_enthalpy": -5.7, "minus_T_times_entropy": 62.4}, "the_same_rise_by_the_structures'_B3LYP-D4_kJ_per_mol": 41.9}, "rates": [{"celsius": 25, "barrier_by_ωB97M-V_kJ_per_mol": 42.1, "log10_of_the_rate_per_second_with_1_mol_per_L_of_etchant": {"ωB97M-V": 5.4, "PBE0-D3(BJ)": 5.4, "r²SCAN-D4": 7.0, "LC-ωPBE-D3(BJ)": 4.7, "CCSD(T)": 3.5, "ωB97M-V in C-PCM": 4.1}, "log10_of_the_dilute_rate_constant_from_the_separate_reactants_by_ωB97M-V_L_per_mol_s": 5.4}, {"celsius": 80, "barrier_by_ωB97M-V_kJ_per_mol": 53.6, "log10_of_the_rate_per_second_with_1_mol_per_L_of_etchant": {"ωB97M-V": 4.9, "PBE0-D3(BJ)": 5.0, "r²SCAN-D4": 6.4, "LC-ωPBE-D3(BJ)": 4.3, "CCSD(T)": 3.3, "ωB97M-V in C-PCM": 3.9}}], "another_path": {"mechanism": "associative: the centre takes a new group, and the bond breaks afterwards", "points": ["the reactants' complex", "saddle 1", "intermediate 1", {"point": "saddle 4", "what": "Between the two ends of its descents, Si6–O5 breaks and H20 moves from O11 to O5.", "unstable_mode_per_cm": "471i", "that_mode_mostly_changes": ["O5–H20", "O11–H20"], "free_energy_at_25_C_kJ_per_mol": {"ωB97M-V": 41.4, "PBE0-D3(BJ)": 42.8, "r²SCAN-D4": 31.5, "LC-ωPBE-D3(BJ)": 44.9, "CCSD(T)": 49.6, "ωB97M-V in C-PCM": 59.0}, "energy_without_thermal_terms_by_ωB97M-V_kJ_per_mol": -23.8, "centre": "Si6", "centre's_charge": 1.97, "centre's_neighbours": [{"atoms": "Si6–O5", "group": "O(Si), which leaves", "length_ang": 1.89, "bond_order": 0.41, "charge": -0.95, "hydrogen_bonds_accepted": 1}, {"atoms": "Si6–O7", "group": "OH", "length_ang": 1.658, "bond_order": 0.73, "charge": -0.92, "hydrogen_bonds_accepted": 0, "angle_from_the_leaving_atom": 90}, {"atoms": "Si6–O8", "group": "OH", "length_ang": 1.658, "bond_order": 0.73, "charge": -0.92, "hydrogen_bonds_accepted": 0, "angle_from_the_leaving_atom": 90}, {"atoms": "Si6–F9", "group": "F", "length_ang": 1.674, "bond_order": 0.53, "charge": -0.64, "hydrogen_bonds_accepted": 0, "angle_from_the_leaving_atom": 178}, {"atoms": "Si6–F10", "group": "F", "length_ang": 1.643, "bond_order": 0.57, "charge": -0.59, "hydrogen_bonds_accepted": 0, "angle_from_the_leaving_atom": 87}], "other_changing_bonds": [{"atoms": "O5–H20", "length_ang": 1.255, "bond_order": 0.37}, {"atoms": "O11–H20", "length_ang": 1.169, "bond_order": 0.46}]}, "the products' complex"], "barrier_at_25_C_kJ_per_mol": {"ωB97M-V": 42.1, "PBE0-D3(BJ)": 42.8, "r²SCAN-D4": 32.3, "LC-ωPBE-D3(BJ)": 46.3, "CCSD(T)": 53.3, "ωB97M-V in C-PCM": 59.0}}, "net_reaction": {"about": "That bond's reaction with the neutral reagent, between separate molecules in the continuum with no explicit water, each at 1 mol/L but for water, which is pure. Against eight measured equilibria, ωB97M-V's net reactions are 28 kJ/mol (109%) too favourable for the four in which HF replaces a borate's OH, and 6 (47%) off on average for the rest. Against the NBS tables (Wagman et al., J. Phys. Chem. Ref. Data 11, Suppl. 2, 1982), ωB97M-V in SMD hydrates a lone HF 14 kJ/mol (43%) too weakly, and a water 4 kJ/mol (16%) too strongly, which by itself makes the side with HF too high.", "smiles": "F + O[Si](O)(O)O[Si](O)(O)F >> O[Si](O)(F)F + O[Si](O)(O)O", "free_energy_at_25_C_kJ_per_mol": {"ωB97M-V": -26.9, "PBE0-D3(BJ)": -25.4, "r²SCAN-D4": -29.9, "LC-ωPBE-D3(BJ)": -23.7, "CCSD(T)": -26.3, "ωB97M-V in C-PCM": -23.3}, "energy_without_thermal_terms_by_ωB97M-V_kJ_per_mol": -18.4}, "other_saddles_or_held_points": {"about": "These are the structures' own B3LYP-D4 energies, with no thermal terms, above the reactants' complex. None is on the paths above.", "list": [{"between": ["intermediate 2", "an adduct"], "is_a_saddle": true, "energy_kJ_per_mol": 66.0, "changing_bonds_ang": ["O–H 1.38", "O–H 1.75", "O–H 1.09"]}, {"between": ["the reactants' complex", "an adduct"], "is_a_saddle": true, "energy_kJ_per_mol": 68.0, "changing_bonds_ang": ["Si–F 2.11", "F–H 1.13", "O–H 1.22"]}]}, "starts_in_the_search": 10562, "series": ["Si–OSi(OH)₃, with OH or F on the centre, in which what changes is the number of F groups on the centre", "M(OH)₂F–OM(OH)₃, in which what changes is the element M", "Si(OH)₂F–OSi(OH)₃ with each etchant"], "structures_ang": {"the separate cluster": ["O -1.373 -2.008 1.056", "Si -1.193 -0.834 -0.059", "O -0.459 -1.336 -1.431", "O -2.723 -0.322 -0.278", "O -0.245 0.373 0.488", "Si 1.176 1.127 0.499", "O 1.483 1.993 -0.837", "O 2.341 0.025 0.709", "F 1.125 2.130 1.755", "H -0.593 -2.498 1.358", "H -0.848 -2.066 -1.935", "H -2.898 0.391 -0.910", "H 0.929 2.752 -1.075", "H 3.277 0.275 0.660"], "the reactants' complex": ["O 1.515 -1.132 1.124", "Si 1.951 0.229 0.310", "O 2.034 0.025 -1.299", "O 3.416 0.670 0.868", "O 0.801 1.308 0.703", "Si -0.666 1.972 0.530", "O -1.039 2.202 -1.029", "O -1.773 1.157 1.388", "F -0.628 3.441 1.171", "F -0.384 0.028 -2.357", "O -1.666 -1.684 -1.361", "O -1.204 -1.502 1.195", "H 2.056 -1.931 1.031", "H 1.177 -0.014 -1.794", "H 3.918 1.355 0.401", "H -0.853 1.445 -1.641", "H -1.681 0.172 1.417", "H -1.524 -1.652 -0.356", "H -1.059 -0.859 -1.851", "H -2.611 -1.519 -1.523", "H -1.559 -2.190 1.780", "H -0.221 -1.521 1.292"], "saddle 1": ["O 0.402 -2.292 -0.305", "Si 1.428 -0.996 -0.326", "O 1.636 -0.364 -1.803", "O 2.860 -1.549 0.224", "O 0.723 0.034 0.702", "Si -0.007 1.465 0.980", "O -1.151 1.925 -0.120", "O -0.014 2.013 2.521", "F 1.157 2.483 0.427", "F -1.636 0.260 1.721", "O -0.258 1.303 -2.699", "O -1.801 -2.008 1.069", "H 0.579 -3.074 -0.849", "H 0.947 0.252 -2.181", "H 3.645 -0.987 0.145", "H -2.017 1.507 0.002", "H -0.649 1.573 3.106", "H 0.115 2.083 -3.137", "H -2.585 -2.128 0.504", "H -0.649 1.641 -1.862", "H -0.989 -2.209 0.504", "H -1.738 -0.932 1.377"], "intermediate 1": ["O -1.544 -0.359 1.999", "Si -0.248 -1.219 1.498", "O -0.032 -2.290 2.707", "O -0.542 -2.006 0.065", "O 1.059 -0.317 1.219", "Si 1.499 1.056 0.378", "O 1.581 0.863 -1.307", "O 1.740 2.502 1.162", "F 3.145 0.700 0.535", "F -0.199 1.472 0.149", "O -0.246 -0.703 -2.213", "O -2.017 1.087 -1.853", "H -1.688 0.481 1.532", "H 0.627 -2.993 2.607", "H -1.262 -2.656 0.036", "H 2.469 0.641 -1.626", "H 0.941 3.042 1.245", "H -1.527 1.394 -1.060", "H 0.543 -0.099 -1.952", "H -0.372 -1.307 -1.415", "H -2.874 0.771 -1.524", "H -1.054 -0.059 -2.183"], "saddle 2": ["O -1.693 -1.326 -0.944", "Si -1.440 -0.106 0.121", "O -2.207 -0.341 1.542", "O -1.984 1.283 -0.510", "O 0.195 -0.036 0.428", "Si 1.169 -1.296 1.346", "O 0.227 -0.971 2.684", "O 0.691 -2.411 0.203", "F 2.482 -0.367 1.062", "F 2.123 -2.422 2.180", "O 1.436 1.537 -0.928", "O -0.497 2.281 -2.602", "H -1.040 -2.045 -0.835", "H -1.583 -0.584 2.261", "H -1.570 1.635 -1.333", "H 0.420 -1.522 3.457", "H 1.004 -3.314 0.363", "H -0.612 3.224 -2.805", "H 0.800 1.904 -1.609", "H 1.743 2.287 -0.390", "H 0.840 0.763 -0.232", "H -0.507 1.826 -3.460"], "intermediate 2": ["O -1.775 -1.487 -0.727", "Si -1.530 -0.172 0.212", "O -2.348 -0.194 1.622", "O -2.062 1.142 -0.559", "O 0.118 0.001 0.494", "Si 1.259 -1.193 1.424", "O 2.195 -1.205 0.064", "O -0.121 -2.091 1.613", "F 1.540 0.022 2.472", "F 2.227 -2.259 2.290", "O 1.248 1.985 -0.583", "O -0.622 2.245 -2.578", "H -1.415 -2.323 -0.391", "H -2.119 -0.911 2.234", "H -1.588 1.509 -1.346", "H 3.006 -1.730 0.142", "H -0.035 -2.914 2.116", "H -0.915 3.121 -2.876", "H 2.130 1.742 -0.908", "H 0.707 2.169 -1.388", "H 0.601 0.821 0.061", "H -0.501 1.724 -3.388"], "saddle 3": ["O -0.957 -1.352 -2.593", "Si -0.314 -1.336 -1.091", "O -1.015 -2.434 -0.115", "O 1.269 -1.593 -1.342", "O -0.533 0.133 -0.338", "Si -1.144 0.751 1.629", "O 0.418 0.674 2.053", "O -2.100 -0.588 1.511", "F -1.707 1.290 3.081", "F -1.624 2.045 0.790", "O 0.651 2.145 -1.493", "O 2.571 -0.162 0.558", "H -1.920 -1.399 -2.685", "H -1.539 -2.018 0.608", "H 1.870 -1.168 -0.682", "H 1.127 0.377 1.437", "H -2.658 -0.769 2.284", "H 0.069 2.655 -2.079", "H -0.103 0.922 -0.804", "H 1.377 1.844 -2.063", "H 3.061 0.592 0.189", "H 3.201 -0.609 1.146"], "the products' complex": ["O -1.727 0.244 1.073", "Si -1.193 1.714 0.517", "O -2.134 2.933 1.065", "O 0.304 1.889 1.122", "O -1.311 1.805 -1.096", "Si 0.459 -2.548 0.478", "O -0.203 -1.813 1.741", "O 1.071 -1.596 -0.668", "F -0.580 -3.505 -0.273", "F 1.564 -3.542 1.068", "O 2.416 0.576 -0.013", "O -0.611 -0.332 -2.537", "H -2.601 -0.070 0.792", "H -2.176 3.099 2.019", "H 1.072 1.417 0.720", "H -0.791 -1.027 1.565", "H -1.042 1.023 -1.654", "H 1.629 -0.801 -0.422", "H 3.165 0.439 0.591", "H 2.785 1.046 -0.779", "H -0.111 -0.113 -3.338", "H 0.015 -0.836 -1.973"], "saddle 4": ["O 1.430 0.945 2.305", "Si 0.448 1.062 1.004", "O 0.800 2.362 0.067", "O -1.035 1.127 1.668", "O 0.545 -0.231 -0.011", "Si 2.052 -0.949 -0.898", "O 1.717 -2.432 -0.237", "O 1.441 -0.429 -2.349", "F 3.423 -1.551 -1.647", "F 2.954 0.105 -0.018", "O -1.523 -1.314 -0.661", "O -3.218 0.582 0.038", "H 2.381 0.875 2.130", "H 0.827 3.237 0.482", "H -1.836 1.040 1.104", "H 0.969 -2.457 0.377", "H 0.608 0.060 -2.294", "H -3.474 1.209 -0.658", "H -2.272 -0.677 -0.452", "H -0.527 -0.800 -0.326", "H -4.042 0.349 0.497", "H -1.668 -2.112 -0.123"]}, "run_times": ["search by a learned potential (OrbMol-v2) plus a model of solvation, 3 runs (8 to 22 atoms): 110 to 1,242 s each on 16 vCPUs (AMD EPYC, Intel Xeon).", "convergence of saddles, with the descents to their ends, by B3LYP-D4 in C-PCM water, in PySCF, 6 runs (22 atoms): 290 to 1,150 s each on 8 vCPUs (AMD EPYC, Intel Xeon).", "relaxation of the lowest candidates by B3LYP-D4 in C-PCM water, in PySCF, 6 runs (14 to 22 atoms): 277 to 389 s each on 8 vCPUs (AMD EPYC, Intel Xeon).", "vibrations by B3LYP-D4 in C-PCM water, in PySCF, 9 runs (14 to 22 atoms): 184 to 639 s each on 16 vCPUs (AMD EPYC).", "def2-TZVPD single points in PySCF, in four functionals in SMD water, and in ωB97M-V also in C-PCM and a vacuum, 16 runs (2 to 22 atoms): 11 to 1,356 s each on 4 vCPUs (AMD EPYC, Intel Xeon).", "relaxation of the lowest candidates by B3LYP-D4 in C-PCM water, in PySCF, 4 runs (2 to 9 atoms): 12 to 59 s each on 4 vCPUs (AMD EPYC).", "vibrations by B3LYP-D4 in C-PCM water, in PySCF, 4 runs (2 to 9 atoms): 7 to 62 s each on 4 vCPUs (AMD EPYC).", "search by a learned potential (OrbMol-v2) plus a model of solvation, 3 runs (2 to 9 atoms): 11 to 208 s each on 4 vCPUs (AMD EPYC)."]}